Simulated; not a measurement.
{"formula": "ScSbSe", "space_group": "P4/nmm", "property": "relaxed structure and formation energy", "method": {"name": "r²SCAN", "program": "dft", "known_error": "On compounds other than oxides and halides in our tests, it missed measured formation enthalpies by 0.06 eV per atom and volumes by 1.6% on average. Its competing phases and elements may have used any of our builds. Put on one zero, their energies agreed within 0.13 meV per atom in nine of ten, but about one magnetic run in fifty ended in another state."}, "notes": ["A learned potential took the relaxation's first steps, and DFT finished it. No distortion of lower symmetry was looked for, except any that an order of spins or orbitals brings, so the crystal may be unstable against one.", "The values with spin–orbit coupling rest on a further run, with no atom moved. All the others leave it out.", "The hull is built from a list of measured and predicted phases of these elements, in the same method. Most of those were relaxed by a learned potential and then loosely by DFT, which in a few left the potential's cell as it was.", "In our tests the cohesive energies of 22 transition metals missed by 0.4 eV per atom on average, and a compound carries its elements' errors in proportion.", "The states at the Fermi level are averaged over about 0.1 eV.", "The formation energy is relative to hcp Sc (ferromagnetic in r²SCAN, unlike the real metal; the moments lower that metal by about 40 meV per Sc atom), rhombohedral Sb and trigonal Se.", "Our list of phases has no other structure of this formula, so none was compared."], "structure": {"origin_choice": 2, "cell": {"a": 3.855, "c": 9.831}, "sites": [["Sc", "2c", 0.25, 0.25, 0.1325], ["Sb", "2c", 0.25, 0.25, 0.4415], ["Se", "2c", 0.25, 0.25, 0.8557]], "relaxed_in": "r²SCAN", "before_relaxation": {"source": "a calculated one from the Alexandria database", "space_group": "P4/nmm", "origin_choice": 2, "cell": {"a": 3.849, "c": 9.891}, "sites": [["Sc", "2c", 0.25, 0.25, 0.1271], ["Sb", "2c", 0.25, 0.25, 0.4382], ["Se", "2c", 0.25, 0.25, 0.8511]]}}, "values": {"formation_energy_eV_per_atom": -1.24, "energy_above_hull_meV_per_atom": 103, "cohesive_energy_eV_per_atom": 4.27, "band_gap_eV": 0.0, "states_at_fermi_level_per_eV_per_atom": 0.4, "unenhanced_sommerfeld_coefficient_mJ_per_K2_per_mol_of_atoms": 0.95, "density_g_per_cm3": 5.58, "volume_Å3_per_atom": 24.36, "magnetic_order": "none", "formation_energy_with_spin_orbit_eV_per_atom": -1.239, "band_gap_with_spin_orbit_eV": 0.0, "states_at_fermi_level_with_spin_orbit_per_eV_per_atom": 0.4, "dimensions_of_bonding": 3, "is_polar": false, "nearest_neighbours_Å": {"Sc–Se": 2.72, "Sb–Sb": 2.96}, "neighbours": {"Sc": "5 Se (1 at 2.72 and 4 at 2.73 Å) and 1 Sb at 3.04 Å", "Sb": "4 Sb at 2.96 Å and 1 Sc at 3.04 Å", "Se": "5 Sc (1 at 2.72 and 4 at 2.73 Å) [SeSc₅ square pyramid]"}, "shortest_distances_of_other_pairs_Å": {"Sc–Sc": 3.77}, "lowest_mixture_of_other_formulas": [{"formula": "Sc2Se3", "space_group": "Fddd", "share_of_atoms": 0.556, "formation_energy_eV_per_atom": -1.97, "structure_is_from": "the Materials Project"}, {"formula": "ScSb", "space_group": "Fm-3m", "share_of_atoms": 0.222, "formation_energy_eV_per_atom": -1.121, "structure_is_from": "the Materials Project"}, {"formula": "Sb", "share_of_atoms": 0.222}], "energy_above_that_mixture_meV_per_atom": 103}, "notes_on_the_results": {"notes": ["Through its 5 Se, Sc shares edges with 8 Sc, and corners with 4 Sc (Sc–Se–Sc 175°). That count leaves out Sb.", "No lower state came from starting with parallel or opposed spins. The first, coarse run had moments, which died in the relaxation."]}, "run_times": {"relaxation_and_ground_state": ["The learned potential PET-MAD, first guess at the structure, which DFT may not use (6 atoms): 13 s on 4 vCPUs (Intel Xeon).", "r²SCAN single point, 10 runs: from 10 s (6 atoms, 64 k-points, spin-polarised) to 22 s (12 atoms, 128 k-points, spin-polarised, light settings) on 4 vCPUs (AMD EPYC), summing to 2.5 min.", "r²SCAN single point (12 atoms, 128 k-points, spin-polarised, light settings): 11 s on 16 vCPUs (AMD EPYC).", "r²SCAN relaxation, 3 runs (6 atoms): from 11 s to 13 s (both of those: 256 k-points, spin-polarised, 6 steps) on 16 vCPUs (AMD EPYC), summing to 35 s.", "r²SCAN single point with band energies (6 atoms, 294 k-points, bands at 160 k-points): 17 s on 4 vCPUs (AMD EPYC).", "r²SCAN single point with density of states (6 atoms, 128 k-points, 1,024-point k-mesh for the density of states): 12 s on 4 vCPUs (AMD EPYC).", "r²SCAN+SOC single point with density of states (6 atoms, 128 k-points, 1,024-point k-mesh for the density of states): 15 s on 16 vCPUs (AMD EPYC).", "Together these used 29 vCPU-minutes."]}}